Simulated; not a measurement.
{"formula": "La4Bi2AsP", "space_group": "P2/m", "property": "plasma frequency and Fermi velocity", "method": {"name": "r²SCAN+rVV10", "program": "The DFT code and BoltzTraP2 26.3.1", "known_error": "In our tests on 28 metals, its plasma frequencies missed the measured ones by 13% in the median and were mostly too high, most of all in the magnets Fe and FeSn, at 1.7 and 2.6 times the measured."}, "notes": ["The sums over the Fermi surface are at 300 K, without spin–orbit coupling. The plasma frequency is Drude's, unscreened. All electrons are taken to have one mean free path λ, which isn't calculated. Correlations that make electrons heavier are left out."], "caution": "Some of these results are doubtful; see the notes after them.", "structure": {"cell": {"a": 7.76, "b": 4.477, "c": 7.85, "beta": 109.23}, "sites": [["La", "2m", 0.2456, 0, 0.7292], ["La", "2n", 0.2601, 0.5, 0.2725], ["Bi", "1a", 0, 0, 0], ["Bi", "1e", 0.5, 0.5, 0], ["As", "1f", 0, 0.5, 0.5], ["P", "1g", 0.5, 0, 0.5]], "relaxed_in": "r²SCAN+rVV10", "starting_structure": "a calculated one from the Alexandria database"}, "values": {"plasma_frequency_eV": 1.2, "rms_fermi_velocity_1e5_m_per_s": 4.28, "resistivity_times_mean_free_path_1e-16_ohm_m2": 152, "lowest_plasma_frequency_eV": 1.09, "highest_plasma_frequency_eV": 1.29, "resistivity_times_mean_free_path_along_best_axis_1e-16_ohm_m2": 135, "resistivity_times_mean_free_path_along_worst_axis_1e-16_ohm_m2": 179}, "ground_state": {"method": "r²SCAN+rVV10", "program": "dft", "energy_above_hull_meV_per_atom": 33, "magnetic_order": "none"}, "notes_on_the_results": {"notes": ["The plasma frequency is 1.29 eV at 11° from a, 1.22 along b and 1.09 at 11° from the normal to the ab plane, with a root mean square of 1.20. On their own k-mesh, these sums have 0.097 states per eV and atom at the Fermi level.", "The resistivity times λ is 135 × 10⁻¹⁶ Ω m² at 11° from a, 148 along b and 179 at 11° from the normal to the ab plane, with a harmonic mean of 152.", "These figures aren't quite converged: between the two densest k-meshes that were used, the lowest, the middle and the highest plasma frequency differ by 0.03, 0.07 and 0.02 eV, and their root mean square by 3%.", "A check of the slopes at some points suggests that the interpolation makes the plasma frequency about 4% too low.", "In this method it has few carriers, whose number rests on a slight overlap of the bands, so these figures are only rough.", "The remaining notes are on the crystal's structure and ground state.", "Spin–orbit coupling takes the ground state's density of states at the Fermi level from 0.09 to 0.15 per eV per atom."]}, "run_times": {"this_property": ["r²SCAN+rVV10 single point with band energies, 17 runs (8 atoms, 168 k-points): from 12 s (bands at 320 k-points) to 68 s (bands at 2,105 k-points) on 16 vCPUs (AMD EPYC), summing to 11 min.", "BoltzTraP2, band interpolation and Boltzmann transport, 4 runs (8 atoms, 6 bands): from 3 s (241 irreducible k-points) to 11 s (1,664 irreducible k-points) on 4 vCPUs, summing to 22 s.", "BoltzTraP2, band interpolation and Boltzmann transport, 2 runs (8 atoms, 6 bands): 45 s (4,515 irreducible k-points) and 9.9 min (12,630 irreducible k-points) on 32 vCPUs.", "Together these used 8.6 vCPU-hours."]}}